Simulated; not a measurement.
{"formula": "Hf4AuSiC2", "space_group": "P-6m2", "property": "orbital make-up of the electronic states", "method": {"name": "r²SCAN, with Löwdin's projections of the states", "program": "our DFT code", "known_error": "In our tests on 61 crystals, our DFT code and VASP agreed within 0.05 eV on a centre and 1 point on a share nine times in ten, but another choice of orbitals often changes a share by 10 to 60% of itself, and typically moves a centre by 0.1 eV, or by 0.3 for an early metal's d and 0.7 for a metal's p."}, "notes": ["Our DFT code projects the states on free atoms' orbitals, made orthogonal by Löwdin's method, and our own script averages over energy, so counts and shares are approximate.", "A shell's centre is the mean energy of the middle 80% of its filled states, over all its element's atoms, and its marks are the means around their 10% and 90% points. Its count includes its share of the bonds, so a formally empty shell has one too.", "Energies are from the Fermi level, and states are counted down to −12 eV, or −17 for Hf 5d, Si 3p and C 2p. A shell may have gaps between its marks, so its centre is a mean and needn't be a level. Weight in a distant band can pull a mark far out, and the centre too.", "Densities of states are of both spins, and are converged to about 5%, except beside narrow peaks and in dips. Those at the Fermi level are averaged over about 0.1 eV, so beside a steep edge they take in its tail.", "The rest of the states lies in shells that aren't named, such as most elements' outer s, or in no orbital, as between the atoms. Most metals' empty p shells aren't projected on, so their neighbours' counts and shares take in part of that weight.", "These states are calculated without spin–orbit coupling, which would split Au 5d and Hf 5d."], "structure": {"cell": {"a": 3.281, "c": 13.671}, "sites": [["Hf", "2g", 0, 0, 0.3491], ["Hf", "2h", "1/3", "2/3", 0.1631], ["Au", "1a", 0, 0, 0], ["Si", "1d", "1/3", "2/3", 0.5], ["C", "2i", "2/3", "1/3", 0.2567]], "relaxed_in": "r²SCAN", "starting_structure": "a calculated one from the Open Quantum Materials Database"}, "values": {"filled_shells": {"Hf 5d": {"electrons_per_atom": 2.9, "centre_eV": -3.1, "lower_mark_eV": null, "upper_mark_eV": -0.5}, "Au 5d": {"electrons_per_atom": 9.5, "centre_eV": -4.86, "lower_mark_eV": -5.8, "upper_mark_eV": -3.4}, "Si 3p": {"electrons_per_atom": 2.8, "centre_eV": -2.93, "lower_mark_eV": -6.3, "upper_mark_eV": -1.2}, "C 2p": {"electrons_per_atom": 3.3, "centre_eV": -3.53, "lower_mark_eV": -5.4, "upper_mark_eV": -2.4}}, "states_at_the_fermi_level_per_eV_per_atom": 0.42, "mean_states_per_eV_per_atom_in_ranges_from_the_fermi_level": {"−1.5 to 0 eV": 0.4, "−0.3 to 0 eV": 0.51, "0 to 0.3 eV": 0.4, "0 to 1.5 eV": 0.38}, "shares_at_the_fermi_level_percent": {"Hf 5d": 70, "Si 3p": 5, "C 2p": 5, "Au 5d": 3, "the rest": 17}, "states_at_the_fermi_level_per_eV_per_atom_of_its_element": {"Hf 5d": 0.59, "Au 5d": 0.093, "Si 3p": 0.18, "C 2p": 0.091}}, "ground_state": {"method": "r²SCAN", "program": "our DFT code", "energy_above_hull_meV_per_atom": 99, "magnetic_order": "none"}, "notes_on_the_results": {"notes": ["Part of Hf 5d lies far down, among the s bands, which pull its lower mark down to −8.3 eV, so that isn't given as a value.", "Within 1.5 eV of the Fermi level the density of states, per eV and atom and averaged over about 0.1 eV, is highest (0.54) at −0.75 eV. Within 1.5 eV of the Fermi level it is lowest (0.28) at +0.60 eV."]}, "run_times": {"this_property": ["Our DFT code, r²SCAN single point with density of states (8 atoms, 432 k-points, 2,645-point k-mesh for the density of states): 76 s on 4 vCPUs (Intel Xeon)."]}}